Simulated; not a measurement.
{"formula": "RbCaCdCl5", "space_group": "C2/c", "property": "relaxed structure and formation energy", "method": {"name": "r²SCAN+rVV10", "program": "dft"}, "notes": ["A learned potential took the relaxation's first steps, and DFT finished it. No distortion of lower symmetry was looked for, except any that an order of spins or orbitals brings, so the crystal may be unstable against one.", "The hull is built from a list of measured and predicted phases of these elements, in the same method. Most of those were relaxed by a learned potential and then loosely by DFT, which in a few left the potential's cell as it was.", "A label such as Cl1 counts that element's sites, in the structure's order.", "The formation energy is relative to bcc Rb, fcc Ca, hcp Cd and Cl₂ molecules.", "Our list of phases has no other structure of this formula, so none was compared.", "The gap of a halide in r²SCAN+rVV10 is typically 25 to 35% too narrow, by our tests."], "structure": {"cell": {"a": 8.875, "b": 12.19, "c": 9.742, "beta": 111.35}, "sites": [["Rb", "4e", 0, 0.3446, 0.25], ["Ca", "4a", 0, 0, 0], ["Cd", "4e", 0, 0.6825, 0.25], ["Cl", "4e", 0, 0.0818, 0.25], ["Cl", "8f", 0.118, 0.2052, 0.6043], ["Cl", "8f", 0.1836, 0.4356, 0.9496]], "relaxed_in": "r²SCAN+rVV10", "before_relaxation": {"source": "a calculated one from the Alexandria database", "space_group": "C2/c", "cell": {"a": 9.28, "b": 12.444, "c": 10.075, "beta": 113.18}, "sites": [["Rb", "4e", 0, 0.3364, 0.25], ["Ca", "4a", 0, 0, 0], ["Cd", "4e", 0, 0.6854, 0.25], ["Cl", "4e", 0, 0.0737, 0.25], ["Cl", "8f", 0.1114, 0.2053, 0.6051], ["Cl", "8f", 0.1881, 0.4391, 0.934]]}}, "values": {"formation_energy_eV_per_atom": -2.137, "energy_above_hull_meV_per_atom": 60, "cohesive_energy_eV_per_atom": 3.5, "band_gap_eV": 4.66, "gap_is_direct": true, "least_direct_gap_eV": 4.66, "density_g_per_cm3": 2.81, "volume_Å3_per_atom": 30.68, "magnetic_order": "none", "dimensions_of_bonding": 3, "is_polar": false, "nearest_neighbours_Å": {"Cd–Cl": 2.46, "Ca–Cl": 2.63, "Rb–Cl": 3.2}, "neighbours": {"Rb": "9 Cl at 3.20 to 3.99 Å", "Ca": "6 Cl (2 at 2.63, 2 at 2.76 and 2 at 2.78 Å) [CaCl₆ octahedron, angles 82 to 98°]", "Cd": "4 Cl (2 at 2.46 and 2 at 2.49 Å) [CdCl₄ tetrahedron, angles 100 to 118°]", "Cl1": "2 Ca at 2.63 Å (135° apart) and 1 Rb at 3.20 Å", "Cl2": "1 Cd at 2.46 Å, 1 Ca at 2.76 Å and 2 Rb at 3.22 and 3.64 Å", "Cl3": "1 Cd at 2.49 Å, 1 Ca at 2.78 Å and 2 Rb at 3.36 and 3.99 Å"}, "lowest_mixture_of_other_formulas": [{"formula": "RbCdCl3", "space_group": "Pnma", "share_of_atoms": 0.625, "formation_energy_eV_per_atom": -1.829, "structure_is_from": "the Materials Project"}, {"formula": "CaCl2", "space_group": "Pbca", "share_of_atoms": 0.375, "formation_energy_eV_per_atom": -2.808, "structure_is_by_analogy": true}], "energy_above_that_mixture_meV_per_atom": 60}, "notes_on_the_results": {"notes": ["Through its 6 Cl, Ca shares corners with 2 Ca (Ca–Cl–Ca 135°) and 4 Cd. Through its 4 Cl, Cd shares corners with 4 Ca. That count leaves out Rb.", "The CaCl₂ in the mixture lies 10 meV per atom below a measured form, which is in space group Pnnm (COD 1011280).", "No moments survive from a start with parallel spins.", "The band gap is direct, at Γ."], "on_the_method": {"known_error": "On compounds with a large volume per atom in our tests, it missed measured formation enthalpies by 0.06 eV per atom and volumes by 1.7% on average. Its competing phases and elements may have used any of our builds. Put on one zero, their energies agreed within 0.13 meV per atom in nine of ten, but about one magnetic run in fifty ended in another state."}}, "run_times": {"relaxation_and_ground_state": ["The learned potential PET-MAD, first guess at the structure, which DFT may not use (16 atoms): 10 s on 4 vCPUs (AMD EPYC).", "r²SCAN+rVV10 single point, 2 runs (16 atoms): 5 s (84 k-points) and 12 s (3×3×3 k-mesh, spin-polarised) on 16 vCPUs.", "r²SCAN+rVV10 relaxation (16 atoms, 3×3×3 k-mesh, 6 steps): 8 s on 16 vCPUs (AMD EPYC).", "r²SCAN+rVV10 single point with band energies (16 atoms, 3×3×3 k-mesh, bands at 55 k-points): 15 s on 16 vCPUs (Intel Xeon).", "r²SCAN+rVV10 single point with band energies (16 atoms, 3×3×3 k-mesh, bands at 5 k-points): 21 s on 4 vCPUs (Intel Xeon).", "Together these used 13 vCPU-minutes."]}}